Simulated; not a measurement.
{"formula": "La4ZnIn2", "space_group": "R-3m", "property": "magnetic ordering temperature, exchange couplings and magnons", "method": {"name": "r²SCAN linear response, with a classical Monte Carlo", "program": "The DFT code and UppASD 6.0.2"}, "notes": ["The spins are turned slightly, with all the electrons free to relax, and the energy is mapped on E = −Σ J e·e over pairs of unit vectors, so a positive J favours parallel spins.", "The Curie–Weiss temperature is much rougher than an ordering temperature, and can have the wrong sign where couplings compete.", "A coupling's neighbours are the number of such pairs that an atom of its first site has, on average.", "An element's sites are numbered as they come in the structure."], "caution": "Some of these results are doubtful; see the notes after them.", "structure": {"cell": {"a": 5.478, "c": 26.758}, "sites": [["La", "6c", 0, 0, 0.1245], ["La", "6c", 0, 0, 0.3753], ["Zn", "3a", 0, 0, 0], ["In", "6c", 0, 0, 0.2498]], "relaxed_in": "r²SCAN", "starting_structure": "a calculated one from the Alexandria database"}, "values": {"neel_temperature_K": 74, "mean_field_temperature_K": 105, "curie_weiss_temperature_K": 71, "model_keeps_the_order": true, "magnon_bandwidth_meV": 312, "mean_spins_with_what_they_induce_μB": {"La1": 0.21, "La2": 0.37}, "chief_couplings": [{"pair": "La1–La2", "distance_Å": 3.86, "neighbours": 3, "spins": "parallel", "J_meV": 3.41}, {"pair": "La1–La2", "distance_Å": 5.47, "neighbours": 3, "spins": "opposed", "J_meV": -0.39}, {"pair": "La1–La2", "distance_Å": 5.47, "neighbours": 3, "spins": "parallel", "J_meV": 0.05}, {"pair": "La1–La2", "distance_Å": 6.7, "neighbours": 1, "spins": "opposed", "J_meV": -0.6}, {"pair": "La1–La2", "distance_Å": 6.7, "neighbours": 3, "spins": "parallel", "J_meV": -0.44}, {"pair": "La2–La2", "distance_Å": 3.88, "neighbours": 3, "spins": "parallel", "J_meV": 6.79}, {"pair": "La2–La2", "distance_Å": 5.48, "neighbours": 6, "spins": "parallel", "J_meV": -0.39}, {"pair": "La2–La2", "distance_Å": 6.68, "neighbours": 1, "spins": "opposed", "J_meV": -2.14}, {"pair": "La1–La1", "distance_Å": 3.88, "neighbours": 3, "spins": "opposed", "J_meV": 1.54}]}, "ground_state": {"method": "r²SCAN", "program": "dft", "energy_above_hull_meV_per_atom": 97, "magnetic_order": "antiferromagnetic", "kind_of_order_is_decided_in_this_method": false}, "notes_on_the_results": {"notes": ["No d or f shell in it has a moment of over 0.25 μB, so the model takes the atoms with the largest moments for its spins. Such moments needn't act as rigid spins, so its temperatures may be far off.", "In this calculation it is a metal.", "All of one atom's couplings add up to: La1 +8.11, La2 +34.6 meV. In such a sum each counts as positive where it favours this order. The model fades them out between 12 and 24 Å, and each sum is of the faded ones, though the chief couplings are given whole. In the model, parallel spins lie 1.9 meV per spin above this order, with the structure held.", "In the model this order is stable against every small turn, so no spiral, canting or other order lies lower.", "In one direction its order has next to no stiffness, since its layers or chains are hardly coupled or since couplings cancel, and a lone layer or chain of such spins never quite orders. So the Monte Carlo's figure is only an estimate: the temperature at which the order spreads across the finite sample that was simulated, or across one of its layers. Whether and where the real crystal orders would depend on its anisotropy and on quantum fluctuations, which are left out. Couplings that oppose this order cancel 33% of those that favour it. The Monte Carlo's figure is sensitive to errors in that share.", "The magnons are from linear spin-wave theory without anisotropy, and long waves travel at 6.9 km/s in the fastest direction. The long waves' speed in the slowest direction couldn't be settled. But the long waves depend too much on distant couplings for that to be given as a value. The higher magnons would be broadened by the electrons' spin flips. The model holds these small moments at a fixed size, so its magnons may be far off.", "The response is on a k-mesh of 256 points, with a smearing of 0.1 eV.", "Moments this small change their size as they turn, which the model leaves out, so the temperatures may be wrong by a factor of two or more.", "A metal's distant couplings converge slowly. In our test on 142 metals of up to 16 atoms, by the force theorem, a k-mesh 1.5 times as fine, with the couplings faded out by 36 Å, changed the mean-field temperature by a median 1%. It changed those stiffnesses and magnon speeds that we would give as values by a median 3%, and one in ten by over 14%, and it reversed the order's stability against small turns in 9 of the metals.", "The remaining notes are on the crystal's structure and ground state.", "The magnetic order is undecided, since the lowest states are too close to rank with confidence. DFT often gives a metal weak moments that the real one lacks, so this one's may not be real."]}, "run_times": {"this_property": ["r²SCAN single point (14 atoms, 49 k-points, spin-polarised, light settings): 20 s on 4 vCPUs (Intel Xeon).", "r²SCAN single point with exchange couplings (14 atoms, 256 k-points, spin-polarised): 21 min on 60 vCPUs (Intel Xeon).", "UppASD, classical Heisenberg Monte Carlo temperature scan with the model's ground state and spin waves (8 spins and 4,080 couplings per cell, supercells of some thousands of spins): 22 min on 2 vCPUs (AMD EPYC).", "Together these used 22 vCPU-hours."]}}